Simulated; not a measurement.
{"formula": "BaRh12B6", "space_group": "R-3m", "property": "orbital make-up of the electronic states", "method": {"name": "r²SCAN, with Löwdin's projections of the states", "program": "our DFT code", "known_error": "In our tests on 61 crystals, our DFT code and VASP agreed within 0.05 eV on a centre and 1 point on a share nine times in ten, but another choice of orbitals often changes a share by 10 to 60% of itself, and typically moves a centre by 0.1 eV, or by 0.3 for an early metal's d and 0.7 for a metal's p."}, "notes": ["Our DFT code projects the states on free atoms' orbitals, made orthogonal by Löwdin's method, and our own script averages over energy, so counts and shares are approximate.", "A shell's centre is the mean energy of the middle 80% of its filled states, over all its element's atoms, and its marks are the means around their 10% and 90% points. Its count includes its share of the bonds, so a formally empty shell has one too.", "Energies are from the Fermi level, and states are counted down to −12 eV, or −17 for Ba 5p and B 2p. A shell may have gaps between its marks, so its centre is a mean and needn't be a level. Weight in a distant band can pull a mark far out, and the centre too.", "Densities of states are of both spins, and are converged to about 5%, except beside narrow peaks and in dips. Those at the Fermi level are averaged over about 0.1 eV, so beside a steep edge they take in its tail.", "The rest of the states lies in shells that aren't named, such as most elements' outer s, or in no orbital, as between the atoms. Most metals' empty p shells aren't projected on, so their neighbours' counts and shares take in part of that weight.", "The empty d shell of Ba is projected on for the shares, and not for the counts.", "The d shell of Ba is wide enough to take in part of the neighbours' states, so its weight at the Fermi level can be too high.", "These states are calculated without spin–orbit coupling, which would split Ba 5p."], "structure": {"cell": {"a": 10.219, "c": 8.08}, "sites": [["Ba", "3a", 0, 0, 0], ["Rh", "18g", 0.3658, 0, 0.5], ["Rh", "18h", 0.0898, 0.9102, 0.3669], ["B", "18h", 0.1437, 0.8563, 0.6249]], "relaxed_in": "r²SCAN", "starting_structure": "a calculated one from the Alexandria database"}, "values": {"filled_shells": {"Ba 5p": {"electrons_per_atom": 5.9, "centre_eV": -12.81, "lower_mark_eV": -12.9, "upper_mark_eV": -11.2}, "Rh 4d": {"electrons_per_atom": 8.2, "centre_eV": -3.07, "lower_mark_eV": -5.9, "upper_mark_eV": -0.8}, "B 2p": {"electrons_per_atom": 2.4, "centre_eV": -4.37, "lower_mark_eV": -6.4, "upper_mark_eV": -1.5}}, "states_at_the_fermi_level_per_eV_per_atom": 0.78, "mean_states_per_eV_per_atom_in_ranges_from_the_fermi_level": {"−1.5 to 0 eV": 0.88, "−0.3 to 0 eV": 0.94, "0 to 0.3 eV": 0.72, "0 to 1.5 eV": 0.46}, "shares_at_the_fermi_level_percent": {"Rh 4d": 87, "B 2p": 6, "Ba 5d": 1, "the rest": 6}, "states_at_the_fermi_level_per_eV_per_atom_of_its_element": {"Ba 5d": 0.21, "Rh 4d": 1.08, "B 2p": 0.14}}, "ground_state": {"method": "r²SCAN", "program": "our DFT code", "energy_above_hull_meV_per_atom": 0, "magnetic_order": "none"}, "notes_on_the_results": {"notes": ["Within 1.5 eV of the Fermi level the density of states, per eV and atom and averaged over about 0.1 eV, is highest (1.28) at −1.30 eV. Within 1.5 eV of the Fermi level it is lowest (0.32) at +1.10 eV."]}, "run_times": {"this_property": ["Our DFT code, r²SCAN single point with density of states, 2 runs (19 atoms, 6×6×6 k-mesh, 11×11×11 k-mesh for the density of states): 25 to 60 s each on 16 vCPUs.", "Of these, the runs added for the analysis of the shells (methods run: r²SCAN) used 16 vCPU-minutes.", "Of these, the runs added for the analysis of the Fermi level (methods run: r²SCAN) used 6.7 vCPU-minutes.", "A calculation may also rest on runs that weren't added for it."]}}